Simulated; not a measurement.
{"formula": "RuIr2", "space_group": "I4/mmm", "property": "orbital make-up of the electronic states", "method": {"name": "r²SCAN, with Löwdin's projections of the states", "program": "our DFT code", "known_error": "In our tests on 61 crystals, our DFT code and VASP agreed within 0.05 eV on a centre and 1 point on a share nine times in ten, but another choice of orbitals often changes a share by 10 to 60% of itself, and typically moves a centre by 0.1 eV, or by 0.3 for an early metal's d and 0.7 for a metal's p."}, "notes": ["Our DFT code projects the states on free atoms' orbitals, made orthogonal by Löwdin's method, and our own script averages over energy, so counts and shares are approximate.", "A shell's centre is the mean energy of the middle 80% of its filled states, over all its element's atoms, and its marks are the means around their 10% and 90% points. Its count includes its share of the bonds, so a formally empty shell has one too.", "Energies are from the Fermi level, and states are counted down to −12 eV. A shell may have gaps between its marks, so its centre is a mean and needn't be a level. Weight in a distant band can pull a mark far out, and the centre too.", "Densities of states are of both spins, and are converged to about 5%, except beside narrow peaks and in dips. Those at the Fermi level are averaged over about 0.1 eV, so beside a steep edge they take in its tail.", "The rest of the states lies in shells that aren't named, such as most elements' outer s, or in no orbital, as between the atoms. Most metals' empty p shells aren't projected on, so their neighbours' counts and shares take in part of that weight.", "These states are calculated without spin–orbit coupling, which would split Ir 5d."], "values": {"filled_shells": {"Ru 4d": {"electrons_per_atom": 7.1, "centre_eV": -3.39, "lower_mark_eV": -6.3, "upper_mark_eV": -0.8}, "Ir 5d": {"electrons_per_atom": 7.8, "centre_eV": -3.86, "lower_mark_eV": -6.7, "upper_mark_eV": -1.0}}, "states_at_the_fermi_level_per_eV_per_atom": 0.81, "mean_states_per_eV_per_atom_in_ranges_from_the_fermi_level": {"−1.5 to 0 eV": 0.98, "−0.3 to 0 eV": 0.83, "0 to 0.3 eV": 0.82, "0 to 1.5 eV": 1.12}, "shares_at_the_fermi_level_percent": {"Ir 5d": 59, "Ru 4d": 35, "the rest": 6}, "states_at_the_fermi_level_per_eV_per_atom_of_its_element": {"Ru 4d": 0.86, "Ir 5d": 0.72}}, "structure": {"cell": {"a": 2.701, "c": 11.484}, "sites": [["Ru", "2a", 0, 0, 0], ["Ir", "4e", 0, 0, 0.336]], "relaxed_in": "r²SCAN", "starting_structure": "a calculated one from the Alexandria database"}, "ground_state": {"method": "r²SCAN", "program": "our DFT code", "energy_above_hull_meV_per_atom": 9, "magnetic_order": "none"}, "notes_on_the_results": {"notes": ["Within 1.5 eV of the Fermi level the density of states, per eV and atom and averaged over about 0.1 eV, is highest (1.59) at +1.15 eV. Within 1.5 eV of the Fermi level it is lowest (0.80) at +0.05 eV."]}, "run_times": {"this_property": ["Our DFT code, r²SCAN single point with density of states (3 atoms, 13×13×13 k-mesh, 25×25×25 k-mesh for the density of states): 34 s on 4 vCPUs (Intel Xeon)."]}}